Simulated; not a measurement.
{"formula": "Ba13Sn8Si6P22", "space_group": "I-42m", "property": "refractive index and optical absorption", "method": {"name": "r²SCAN+rVV10 by independent particles, moved to HSE06's gap, without excitons, local fields, phonons or spin–orbit coupling", "program": "dft", "known_error": "In our tests on 54 crystals with direct gaps over 1.2 eV, it missed the refractive index measured below the gap by 3% on average, while Abbe numbers were about a quarter too high, and absorption near the edge was often only half the measured."}, "notes": ["The onsets share the error of HSE06's gap. In our tests on 150 semiconductors to which it gave 1 to 4 eV, HSE06 missed the measured gap by 0.3 eV on average, and was up to about 1 eV too narrow in ionic ones.", "Coordinates of k are in the reciprocal axes of the conventional cell."], "caution": "Some of these results are doubtful; see the notes after them.", "values": {"refractive_index_at_long_wavelengths": 3.13, "electronic_permittivity": 9.78, "refractive_index_at_589_nm": 3.83, "refractive_index_at_589_nm_by_polarisation": {"across c": 3.88, "along c": 3.72}, "birefringence_at_long_wavelengths": 0.086, "birefringence_at_589_nm": 0.158, "abbe_number": null, "onset_of_direct_absorption_at_1_per_μm_eV": 1.68, "onset_above_band_gap_eV": 0.29, "onset_of_direct_absorption_at_10_per_μm_eV": 2.25, "direct_absorption_at_589_nm_per_μm": 5.1, "efficiency_of_an_ideal_solar_cell_0.5_μm_thick_by_direct_absorption_percent": 23.4}, "structure": {"cell": {"a": 14.086, "c": 13.406}, "sites": [["Ba", "2a", 0, 0, 0], ["Ba", "8i", 0.1696, 0.1696, 0.3263], ["Ba", "16j", 0.1252, 0.3648, 0.5811], ["Sn", "16j", 0.0508, 0.2286, 0.83], ["Si", "4d", 0, 0.5, 0.25], ["Si", "8i", 0.084, 0.084, 0.597], ["P", "4e", 0, 0, 0.2928], ["P", "8g", 0.1837, 0, 0.5], ["P", "8i", 0.1712, 0.1712, 0.9657], ["P", "8i", 0.1765, 0.1765, 0.6948], ["P", "16j", 0.0919, 0.4019, 0.3425]], "relaxed_in": "r²SCAN+rVV10", "starting_structure": "a guess, made by putting other elements into another crystal's structure, and relaxing or resizing it with learned potentials"}, "ground_state": {"method": "r²SCAN+rVV10", "program": "dft", "energy_above_hull_meV_per_atom": 0, "magnetic_order": "none"}, "notes_on_the_results": {"notes": ["Every transition is moved up by 0.33 eV, which makes the least direct gap 1.49 eV, as in HSE06. The band gap in HSE06 is 1.39 eV, and without phonons nothing is absorbed between the two.", "The transition across r²SCAN+rVV10's least direct gap, at the zone-boundary point k = (1, 0, 0), is weak: its Kane energy 2|p|²/m is 0.07 eV, as a mean over polarisations (0.10 across c and 0.00 along c). That is summed over the 2 transitions within about 0.03 eV of the lowest. The first transition at that point whose mean Kane energy is 1 eV or more lies 1.03 eV higher.", "Some polarisation reaches 1 per μm at 1.66 eV, and at 1.92 eV all of them do, a spread of 0.26 eV. By axis, it is first reached at 1.66 eV across c and 1.92 eV along c.", "Up to 8 eV, the mean ε₂, smoothed by 0.1 eV, has a peak of 14 at 4.2 eV.", "Light of 589 nm lies above the direct gap, so the index there is the real part of a complex one, which we haven't tested and which can change fast with the wavelength. The mean index rises by 0.4170 from 656 to 486 nm, for an Abbe number of 6.8, which doesn't count, since the crystal absorbs at or near those wavelengths.", "Sunlight (AM1.5G) offers 33.5 mA/cm² above the band gap of 1.39 eV, of which a film 500 nm thick on a mirror, with no reflection at its front, absorbs 23.5 by direct transitions. With only the radiative loss of a perfect absorber with that gap, a film's efficiency would be 23.4%.", "The remaining notes are on the crystal's structure and ground state.", "At its size, the gap in r²SCAN+rVV10 is typically 20 to 40% too narrow, by our tests, and can be under half the real one."]}, "run_times": {"this_property": ["HSE06 single point with band energies (49 atoms, 4 k-points, bands at 2 k-points): 39 s on 32 vCPUs (AMD EPYC).", "r²SCAN+rVV10 single point with independent-particle optics (49 atoms, 3×3×3 k-mesh, 489 bands, k·p interpolation between the k-points): 2.0 min on 16 vCPUs (AMD EPYC).", "r²SCAN+rVV10 single point with independent-particle optics (49 atoms, 3×3×3 k-mesh, 1 k-point for the optics, 139 empty bands): 95 s on 16 vCPUs (AMD EPYC).", "Together these used 79 vCPU-minutes."]}}